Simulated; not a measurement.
{"formula": "ErRuGe", "space_group": "Pnma", "property": "Bader charges", "method": {"name": "r²SCAN, with Bader's analysis of the density", "program": "our DFT code", "known_error": "In our tests on ten compounds of lanthanides with 4f in the core, our DFT code's charge on the lanthanide was 0.03 to 0.08 e higher than VASP's, and no other element's differed by more."}, "notes": ["A Bader charge is not an oxidation state: in a salt it's usually smaller, and in an alloy it also counts how the atoms share the space.", "Our own script averages the atoms' charges, and gives any maximum of the density on a bond between two like atoms of a non-metal or metalloid to those atoms.", "Electrons between the atoms, as in an electride, count as an atom's unless the density has a maximum there.", "The remaining notes are on the crystal's structure and ground state.", "A real form can lie above another if it is made at high pressure or temperature. DFT can also misrank two forms, as r²SCAN puts rutile above anatase, and hcp Co above bcc.", "Er is calculated as trivalent, with its 4f electrons held in the core, so their moment and levels are left out. Its PAW file is pslibrary's, regenerated with an added f projector that was set by agreement with VASP."], "structure": {"cell": {"a": 6.957, "b": 4.379, "c": 7.157}, "sites": [["Er", "4c", 0.0139, 0.25, 0.1925], ["Ru", "4c", 0.3453, 0.25, 0.937], ["Ge", "4c", 0.2035, 0.25, 0.6066]], "relaxed_in": "r²SCAN", "starting_structure": "a calculated one from the Materials Project"}, "values": {"mean_charges_e": {"Er": 1.54, "Ru": -1.02, "Ge": -0.53}, "mean_basin_volumes_Å3": {"Er": 15.4, "Ru": 20.8, "Ge": 18.3}}, "ground_state": {"method": "r²SCAN", "program": "our DFT code", "energy_above_hull_meV_per_atom": 47, "magnetic_order_without_4f_moments": "none"}, "notes_on_the_results": {"notes": ["The remaining notes are on the crystal's structure and ground state.", "The crystal lies 47 meV per atom above another structure of this formula, one built by analogy with a form of HoRuGe, in space group I4/mmm."]}, "run_times": {"this_property": ["Our DFT code, r²SCAN single point with Bader charges (12 atoms, 400 k-points): 54 s on 4 vCPUs (AMD EPYC)."]}}